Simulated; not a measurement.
{"formula": "Co6AuP4", "space_group": "P-6m2", "property": "altermagnetism and spin splitting", "method": {"name": "r²SCAN", "program": "dft", "known_error": "Its classing of a given order agreed with a second analysis for all 137 antiferromagnets in our tests, so it is as sure as the calculated order and structure."}, "notes": ["The values leave out spin–orbit coupling.", "The remaining notes are on the crystal's structure and ground state.", "r²SCAN puts the magnetic metals Cr, Fe and Co too low in energy beside many of their compounds, so one that has been made can seem unstable, most of all where that element is among its competing phases.", "r²SCAN can give a metal moments that are too large, or that the real one lacks, and can choose the wrong order."], "caution": "The crystal's structure or ground state is in some doubt; see the notes after the results.", "values": {"is_altermagnet": false, "largest_spin_moment_within_a_sphere_μB": 0.55}, "structure": {"cell": {"a": 6.582, "c": 3.29}, "sites": [["Co", "3j", 0.5365, 0.4635, 0], ["Co", "3k", 0.1955, 0.8045, 0.5], ["Au", "1a", 0, 0, 0], ["P", "1c", "1/3", "2/3", 0], ["P", "3k", 0.8126, 0.1874, 0.5]], "relaxed_in": "r²SCAN", "starting_structure": "a calculated one from the Open Quantum Materials Database"}, "ground_state": {"method": "r²SCAN", "program": "dft", "energy_above_hull_meV_per_atom": 83, "magnetic_order": "antiferromagnetic", "kind_of_order_is_decided_in_this_method": false}, "notes_on_the_results": {"notes": ["In the calculated order, spins are parallel out to 2.57 Å, and opposed in all of the Co1–Co1 pairs at 3.29 Å and in 2/3 at 4.01 Å. An element's sites are numbered as they come in the structure. The real crystal's pattern can be another.", "It isn't an altermagnet, since a translation takes one spin's atoms to the other's, which makes the two spins' bands the same at every k-point. None of the orders that were searched is one.", "The remaining notes are on the crystal's structure and ground state.", "The magnetic order is undecided, since the lowest states are too close to rank with confidence."]}}